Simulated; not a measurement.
{"formula": "InCl", "space_group": "Cmcm", "property": "relaxed structure and formation energy", "method": {"name": "r²SCAN+rVV10", "program": "dft", "known_error": "On layered crystals in our tests, it missed measured formation enthalpies by 0.08 eV per atom and volumes by 1.9% on average. Its competing phases and elements may have used one too. Put on one zero, their energies agreed within 0.13 meV per atom in nine of ten, but about one magnetic run in fifty ended in another state."}, "notes": ["A learned potential took the relaxation's first steps, and DFT finished it. No distortion of lower symmetry was looked for, except any that an order of spins or orbitals brings, so the crystal may be unstable against one.", "The hull is built from a list of measured and predicted phases of these elements, in the same method. Most of those were relaxed by a learned potential and then loosely by DFT, which in a few left the potential's cell as it was.", "The formation energy is relative to fcc In and Cl₂ molecules.", "The gap of a halide in r²SCAN+rVV10 is typically 25 to 35% too narrow, by our tests."], "structure": {"cell": {"a": 4.187, "b": 12.122, "c": 4.434}, "sites": [["In", "4c", 0, 0.1075, 0.25], ["Cl", "4c", 0, 0.3395, 0.25]], "relaxed_in": "r²SCAN+rVV10", "before_relaxation": {"source": "a calculated one from the Materials Project", "space_group": "Cmc2_1", "cell": {"a": 4.411, "b": 12.44, "c": 4.544}, "sites": [["In", "4a", 0, 0.1136, 0], ["Cl", "4a", 0, 0.3445, 0.0158]]}}, "values": {"formation_energy_eV_per_atom": -1.003, "energy_above_hull_meV_per_atom": 7, "cohesive_energy_eV_per_atom": 2.98, "band_gap_eV": 1.11, "gap_is_direct": false, "least_direct_gap_eV": 1.25, "density_g_per_cm3": 4.44, "volume_Å3_per_atom": 28.13, "magnetic_order": "none", "dimensions_of_bonding": 2, "is_polar": false, "nearest_neighbours_Å": {"In–Cl": 2.81}, "neighbours": {"In": "5 Cl (1 at 2.81 and 4 at 3.12 Å) and 2 In at 3.42 Å", "Cl": "5 In (1 at 2.81 and 4 at 3.12 Å)"}, "lowest_mixture_of_other_formulas": [{"formula": "In7Cl9", "space_group": "Pa-3", "share_of_atoms": 0.889, "formation_energy_eV_per_atom": -1.137, "structure_is_from": "the Materials Project"}, {"formula": "In", "share_of_atoms": 0.111}], "energy_above_that_mixture_meV_per_atom": 7}, "measured": ["Measured on InCl (P213): cohesive energy 2.95 eV per atom.", "Measured: density 4.07 g/cm³ (α (red, orthorhombic)).", "Measured: density 4.18 g/cm³ (red, 298 K).", "Measured on InCl (P213): formation enthalpy -186.2 kJ/mol (298.15 K).", "Measured on InCl (cubic, P213): formation enthalpy -0.9649 eV/atom (298 K).", "Measured on InCl (cubic, P213): formation enthalpy -186.2 kJ/mol (298 K).", "Measured on InCl (P213): volume 29.56 Å³/atom (diffraction)."], "notes_on_the_results": {"notes": ["The crystal's relaxation began in space group Cmc2_1 with 4 atoms in the primitive cell, and ended within 0.03 Å of the higher symmetry of space group Cmcm.", "Through its 5 Cl, In shares edges with 8 In, and corners with 4 In (In–Cl–In 156°).", "The strongest bonds, judged by their lengths, form layers, and the shortest contact between those is In–In at 3.42 Å.", "Another structure of this formula, a measured one (COD 2310999) in space group P2_13, lies 4 meV per atom below the crystal, which counts as a tie, and has nearly the same volume.", "The relaxed crystal is itself among the listed phases, one from the Materials Project, and the Materials Project or the COD lists a sample in that entry's space group, which needn't be the relaxed crystal's.", "No moments survive from a start with parallel spins.", "The band gap is indirect, from a point near k = (0.52, 0.02, 0) to a point near k = (0.43, 0, 0). At their nearest, the two edges' k-points lie 0.14 Å⁻¹ apart. The least direct gap lies at a point near k = (0.47, 0, 0). Here k is in the reciprocal axes of the conventional cell."]}, "run_times": {"relaxation_and_ground_state": ["r²SCAN+rVV10 single point (4 atoms, 72 k-points, spin-polarised): 9 s on 4 vCPUs (AMD EPYC).", "r²SCAN+rVV10 relaxation, 2 runs (4 atoms): 13 s (72 k-points, 9 steps) and 14 s (324 k-points, 5 steps) on 4 vCPUs (AMD EPYC).", "r²SCAN+rVV10 single point with band energies, 3 runs (4 atoms, 100 k-points): from 5 s (bands at 30 k-points) to 8 s (bands at 106 k-points) on 4 vCPUs (AMD EPYC), summing to 19 s.", "Together these used 3.7 vCPU-minutes."]}}